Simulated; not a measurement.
{"series": "the reactions of one O vacancy (at O153, a vacancy of O) in a stack of SiO₂ on strained Si₀.₅Ge₀.₅(001), by the reagent", "what_changes": "the reagent", "about": "These values are gathered from the members' own records, and the series may have further members that aren't given here. A pair of members is compared in the methods that have both. The methods disagree on it if two put it in opposite orders, each by more than any stated margin, and it's otherwise too close to tell if one is within that margin. Signs are counted likewise. A percentage is null where the mean size is within the margin. Agreement between methods doesn't show that they're right.", "quantities": [{"quantity": "the barrier from the start, in eV", "methods_and_checks": [{"for": ["H that leaves"], "about": "Plane-wave PAW DFT, with waves that fade out about a cutoff of 510 eV and end at 561, the one k-point (¼, ¼, ¼) and 0.01 eV of Gaussian smearing. A learned potential proposed each route, and r²SCAN and HSE06 each relaxed its ends and its elastic band, unless a member's note says otherwise. The other hybrids are single points on HSE06's path, and the other functionals on r²SCAN's. Each member has its own lowest route, so the partner atoms can differ, as well as what the series changes. A route has a start and an end. Each is this route's own local minimum, with the reactants or the products side by side, and their lowest form can lie well under it. Against 10 measured activation energies of H₂'s reaction with dangling bonds and of the H's loss, with zero-point terms, HSE06 was 0.35 eV off on average (16% of their size). That missed our marks, but beat predicting no change between like cases. The others' mean misses were: HISS 0.36 eV (17%), r²SCAN 0.39 eV (18%). At the Si and Ge of a channel, its barriers counted from H₂ in the gas were on average 0.33 eV too low (21%), and its energies to free an H atom 0.48 eV too high (18%). Some of the measured barriers count from H₂ dissolved in the oxide, which could move that first error by 0.1 eV (6%) either way. Those are all in Si, SiGe, SiC or SiO₂, and no other material's, passivant's or step's energy was checked. On SiO₂ on strained Si₀.₅Ge₀.₅(001): The disorder of so small a cell leaves a built-in field of about 0.5 V/nm in the film, in HSE06, which shifts its levels with depth."}, {"for": ["HF", "H₂", "an H atom"], "about": "Plane-wave PAW DFT, with waves that fade out about a cutoff of 510 eV and end at 561, the one k-point (¼, ¼, ¼) and 0.01 eV of Gaussian smearing. A learned potential proposed each route, and r²SCAN and HSE06 each relaxed its ends and its elastic band, unless a member's note says otherwise. The other hybrids are single points on HSE06's path, and the other functionals on r²SCAN's. Each member has its own lowest route, so the partner atoms can differ, as well as what the series changes. A route has a start and an end. Each is this route's own local minimum, with the reactants or the products side by side, and their lowest form can lie well under it. A site alone was relaxed once from the clean stack's structure, with no search for lower forms. Against 10 measured activation energies of H₂'s reaction with dangling bonds and of the H's loss, with zero-point terms, HSE06 was 0.35 eV off on average (16% of their size). That missed our marks, but beat predicting no change between like cases. The others' mean misses were: HISS 0.36 eV (17%), r²SCAN 0.39 eV (18%). At the Si and Ge of a channel, its barriers counted from H₂ in the gas were on average 0.33 eV too low (21%), and its energies to free an H atom 0.48 eV too high (18%). Some of the measured barriers count from H₂ dissolved in the oxide, which could move that first error by 0.1 eV (6%) either way. Those are all in Si, SiGe, SiC or SiO₂, and no other material's, passivant's or step's energy was checked. On SiO₂ on strained Si₀.₅Ge₀.₅(001): The disorder of so small a cell leaves a built-in field of about 0.5 V/nm in the film, in HSE06, which shifts its levels with depth."}], "members": [{"member": "H that leaves", "note": "The step is Si–H–Si → Si–Si + H on a nearby anion, in a cell of charge +1. In r²SCAN another route's end, with the products placed otherwise, lies 0.30 eV under this one's, so the barrier from there is that much higher.", "HSE06": 2.46, "HISS": 2.76, "r²SCAN": 2.47}, {"member": "HF", "note": "The step is Si–Si + HF → Si–F + H–Si. In r²SCAN another route's start, with the reactants placed otherwise, lies 0.23 eV under this one's, so the barrier from there is that much higher.", "HSE06": 1.31, "HISS": 1.35, "r²SCAN": 1.22, "r²SCAN+rVV10": 1.24, "RPBE": 1.3}, {"member": "H₂", "note": "The step is Si–Si + H₂ → Si–H + H–Si. In r²SCAN another route's start, with the reactants placed otherwise, lies 0.32 eV under this one's, so the barrier from there is that much higher.", "HSE06": 1.71, "HISS": 1.79, "r²SCAN": 1.67, "r²SCAN+rVV10": 1.68, "RPBE": 1.78}, {"member": "an H atom", "note": "The step is Si–Si + a free H atom → Si• + H–Si, or a bridge of H. In r²SCAN the start lies under 0.03 eV below the top, and so is hardly a minimum.", "HSE06": 0.04, "HISS": 0.05, "LC-ωPBE": 0.05, "r²SCAN": 0.0, "r²SCAN+rVV10": 0.01, "RPBE": 0.04}], "agreement": {"margin": 0.05, "all methods": {"on_each_member's_sign": {"agree": 3, "disagree": 0, "too_close_to_tell": 1}, "on_each_pair's_order": {"agree": 6, "disagree": 0}}, "HISS against HSE06": {"on_each_member's_sign": {"agree": 3, "disagree": 0, "too_close_to_tell": 1}, "on_each_pair's_order": {"agree": 6, "disagree": 0}, "mean_difference": 0.107, "mean_absolute_difference_as_percent_of_the_mean_size": 7.8, "mean_absolute_difference_in_changes_between_members_as_percent_of_their_mean_size": 11.9}, "r²SCAN against HSE06": {"on_each_member's_sign": {"agree": 3, "disagree": 0, "too_close_to_tell": 1}, "on_each_pair's_order": {"agree": 6, "disagree": 0}, "mean_difference": -0.04, "mean_absolute_difference_as_percent_of_the_mean_size": 3.3, "mean_absolute_difference_in_changes_between_members_as_percent_of_their_mean_size": 3.9}, "r²SCAN+rVV10 against HSE06": {"on_each_member's_sign": {"agree": 2, "disagree": 0, "too_close_to_tell": 1}, "on_each_pair's_order": {"agree": 3, "disagree": 0}, "mean_difference": -0.0433, "mean_absolute_difference_as_percent_of_the_mean_size": 4.2, "mean_absolute_difference_in_changes_between_members_as_percent_of_their_mean_size": 2.4}, "RPBE against HSE06": {"on_each_member's_sign": {"agree": 2, "disagree": 0, "too_close_to_tell": 1}, "on_each_pair's_order": {"agree": 3, "disagree": 0}, "mean_difference": 0.02, "mean_absolute_difference_as_percent_of_the_mean_size": 2.6, "mean_absolute_difference_in_changes_between_members_as_percent_of_their_mean_size": 4.8}}}, {"quantity": "the reverse barrier, in eV", "methods_and_checks": [{"for": ["H that leaves"], "about": "Plane-wave PAW DFT, with waves that fade out about a cutoff of 510 eV and end at 561, the one k-point (¼, ¼, ¼) and 0.01 eV of Gaussian smearing. A learned potential proposed each route, and r²SCAN and HSE06 each relaxed its ends and its elastic band, unless a member's note says otherwise. The other hybrids are single points on HSE06's path, and the other functionals on r²SCAN's. Each member has its own lowest route, so the partner atoms can differ, as well as what the series changes. A route has a start and an end. Each is this route's own local minimum, with the reactants or the products side by side, and their lowest form can lie well under it. Against 10 measured activation energies of H₂'s reaction with dangling bonds and of the H's loss, with zero-point terms, HSE06 was 0.35 eV off on average (16% of their size). That missed our marks, but beat predicting no change between like cases. The others' mean misses were: HISS 0.36 eV (17%), r²SCAN 0.39 eV (18%). At the Si and Ge of a channel, its barriers counted from H₂ in the gas were on average 0.33 eV too low (21%), and its energies to free an H atom 0.48 eV too high (18%). Some of the measured barriers count from H₂ dissolved in the oxide, which could move that first error by 0.1 eV (6%) either way. Those are all in Si, SiGe, SiC or SiO₂, and no other material's, passivant's or step's energy was checked. On SiO₂ on strained Si₀.₅Ge₀.₅(001): The disorder of so small a cell leaves a built-in field of about 0.5 V/nm in the film, in HSE06, which shifts its levels with depth."}, {"for": ["HF", "H₂", "an H atom"], "about": "Plane-wave PAW DFT, with waves that fade out about a cutoff of 510 eV and end at 561, the one k-point (¼, ¼, ¼) and 0.01 eV of Gaussian smearing. A learned potential proposed each route, and r²SCAN and HSE06 each relaxed its ends and its elastic band, unless a member's note says otherwise. The other hybrids are single points on HSE06's path, and the other functionals on r²SCAN's. Each member has its own lowest route, so the partner atoms can differ, as well as what the series changes. A route has a start and an end. Each is this route's own local minimum, with the reactants or the products side by side, and their lowest form can lie well under it. A site alone was relaxed once from the clean stack's structure, with no search for lower forms. Against 10 measured activation energies of H₂'s reaction with dangling bonds and of the H's loss, with zero-point terms, HSE06 was 0.35 eV off on average (16% of their size). That missed our marks, but beat predicting no change between like cases. The others' mean misses were: HISS 0.36 eV (17%), r²SCAN 0.39 eV (18%). At the Si and Ge of a channel, its barriers counted from H₂ in the gas were on average 0.33 eV too low (21%), and its energies to free an H atom 0.48 eV too high (18%). Some of the measured barriers count from H₂ dissolved in the oxide, which could move that first error by 0.1 eV (6%) either way. Those are all in Si, SiGe, SiC or SiO₂, and no other material's, passivant's or step's energy was checked. On SiO₂ on strained Si₀.₅Ge₀.₅(001): The disorder of so small a cell leaves a built-in field of about 0.5 V/nm in the film, in HSE06, which shifts its levels with depth."}], "members": [{"member": "H that leaves", "note": "The step is Si–H–Si → Si–Si + H on a nearby anion, in a cell of charge +1. In r²SCAN another route's end, with the products placed otherwise, lies 0.30 eV under this one's, so the barrier from there is that much higher.", "HSE06": 1.52, "HISS": 1.59, "r²SCAN": 1.43}, {"member": "HF", "note": "The step is Si–Si + HF → Si–F + H–Si. In r²SCAN another route's start, with the reactants placed otherwise, lies 0.23 eV under this one's, so the barrier from there is that much higher.", "HSE06": 3.86, "HISS": 4.36, "r²SCAN": 3.76, "r²SCAN+rVV10": 3.73, "RPBE": 3.04}, {"member": "H₂", "note": "The step is Si–Si + H₂ → Si–H + H–Si. In r²SCAN another route's start, with the reactants placed otherwise, lies 0.32 eV under this one's, so the barrier from there is that much higher.", "HSE06": 3.53, "HISS": 4.0, "r²SCAN": 3.4, "r²SCAN+rVV10": 3.36, "RPBE": 2.85}, {"member": "an H atom", "note": "The step is Si–Si + a free H atom → Si• + H–Si, or a bridge of H. In r²SCAN the start lies under 0.03 eV below the top, and so is hardly a minimum.", "HSE06": 1.75, "HISS": 2.1, "LC-ωPBE": 2.33, "r²SCAN": 1.71, "r²SCAN+rVV10": 1.66, "RPBE": 1.06}], "agreement": {"margin": 0.05, "all methods": {"on_each_member's_sign": {"agree": 4, "disagree": 0}, "on_each_pair's_order": {"agree": 6, "disagree": 0}}, "HISS against HSE06": {"on_each_member's_sign": {"agree": 4, "disagree": 0}, "on_each_pair's_order": {"agree": 6, "disagree": 0}, "mean_difference": 0.348, "mean_absolute_difference_as_percent_of_the_mean_size": 13.0, "mean_absolute_difference_in_changes_between_members_as_percent_of_their_mean_size": 16.0}, "r²SCAN against HSE06": {"on_each_member's_sign": {"agree": 4, "disagree": 0}, "on_each_pair's_order": {"agree": 6, "disagree": 0}, "mean_difference": -0.09, "mean_absolute_difference_as_percent_of_the_mean_size": 3.4, "mean_absolute_difference_in_changes_between_members_as_percent_of_their_mean_size": 3.2}, "r²SCAN+rVV10 against HSE06": {"on_each_member's_sign": {"agree": 3, "disagree": 0}, "on_each_pair's_order": {"agree": 3, "disagree": 0}, "mean_difference": -0.13, "mean_absolute_difference_as_percent_of_the_mean_size": 4.3, "mean_absolute_difference_in_changes_between_members_as_percent_of_their_mean_size": 3.8}, "RPBE against HSE06": {"on_each_member's_sign": {"agree": 3, "disagree": 0}, "on_each_pair's_order": {"agree": 3, "disagree": 0}, "mean_difference": -0.73, "mean_absolute_difference_as_percent_of_the_mean_size": 24.0, "mean_absolute_difference_in_changes_between_members_as_percent_of_their_mean_size": 6.6}}}, {"quantity": "the reaction energy, in eV", "methods_and_checks": [{"for": ["H that leaves"], "about": "Plane-wave PAW DFT, with waves that fade out about a cutoff of 510 eV and end at 561, the one k-point (¼, ¼, ¼) and 0.01 eV of Gaussian smearing. A learned potential proposed each route, and r²SCAN and HSE06 each relaxed its ends and its elastic band, unless a member's note says otherwise. The other hybrids are single points on HSE06's path, and the other functionals on r²SCAN's. Each member has its own lowest route, so the partner atoms can differ, as well as what the series changes. A route has a start and an end. Each is this route's own local minimum, with the reactants or the products side by side, and their lowest form can lie well under it. Against 10 measured activation energies of H₂'s reaction with dangling bonds and of the H's loss, with zero-point terms, HSE06 was 0.35 eV off on average (16% of their size). That missed our marks, but beat predicting no change between like cases. The others' mean misses were: HISS 0.36 eV (17%), r²SCAN 0.39 eV (18%). At the Si and Ge of a channel, its barriers counted from H₂ in the gas were on average 0.33 eV too low (21%), and its energies to free an H atom 0.48 eV too high (18%). Some of the measured barriers count from H₂ dissolved in the oxide, which could move that first error by 0.1 eV (6%) either way. Those are all in Si, SiGe, SiC or SiO₂, and no other material's, passivant's or step's energy was checked. On SiO₂ on strained Si₀.₅Ge₀.₅(001): The disorder of so small a cell leaves a built-in field of about 0.5 V/nm in the film, in HSE06, which shifts its levels with depth."}, {"for": ["HF", "H₂", "an H atom"], "about": "Plane-wave PAW DFT, with waves that fade out about a cutoff of 510 eV and end at 561, the one k-point (¼, ¼, ¼) and 0.01 eV of Gaussian smearing. A learned potential proposed each route, and r²SCAN and HSE06 each relaxed its ends and its elastic band, unless a member's note says otherwise. The other hybrids are single points on HSE06's path, and the other functionals on r²SCAN's. Each member has its own lowest route, so the partner atoms can differ, as well as what the series changes. A route has a start and an end. Each is this route's own local minimum, with the reactants or the products side by side, and their lowest form can lie well under it. A site alone was relaxed once from the clean stack's structure, with no search for lower forms. Against 10 measured activation energies of H₂'s reaction with dangling bonds and of the H's loss, with zero-point terms, HSE06 was 0.35 eV off on average (16% of their size). That missed our marks, but beat predicting no change between like cases. The others' mean misses were: HISS 0.36 eV (17%), r²SCAN 0.39 eV (18%). At the Si and Ge of a channel, its barriers counted from H₂ in the gas were on average 0.33 eV too low (21%), and its energies to free an H atom 0.48 eV too high (18%). Some of the measured barriers count from H₂ dissolved in the oxide, which could move that first error by 0.1 eV (6%) either way. Those are all in Si, SiGe, SiC or SiO₂, and no other material's, passivant's or step's energy was checked. On SiO₂ on strained Si₀.₅Ge₀.₅(001): The disorder of so small a cell leaves a built-in field of about 0.5 V/nm in the film, in HSE06, which shifts its levels with depth."}], "members": [{"member": "H that leaves", "note": "The step is Si–H–Si → Si–Si + H on a nearby anion, in a cell of charge +1. In r²SCAN another route's end, with the products placed otherwise, lies 0.30 eV under this one's, so the barrier from there is that much higher.", "HSE06": 0.94, "HISS": 1.17, "r²SCAN": 1.04}, {"member": "HF", "note": "The step is Si–Si + HF → Si–F + H–Si. In r²SCAN another route's start, with the reactants placed otherwise, lies 0.23 eV under this one's, so the barrier from there is that much higher.", "HSE06": -2.55, "HISS": -3.01, "r²SCAN": -2.54, "r²SCAN+rVV10": -2.49, "RPBE": -1.73}, {"member": "H₂", "note": "The step is Si–Si + H₂ → Si–H + H–Si. In r²SCAN another route's start, with the reactants placed otherwise, lies 0.32 eV under this one's, so the barrier from there is that much higher.", "HSE06": -1.82, "HISS": -2.21, "r²SCAN": -1.73, "r²SCAN+rVV10": -1.68, "RPBE": -1.07}, {"member": "an H atom", "note": "The step is Si–Si + a free H atom → Si• + H–Si, or a bridge of H. In r²SCAN the start lies under 0.03 eV below the top, and so is hardly a minimum.", "HSE06": -1.71, "HISS": -2.05, "LC-ωPBE": -2.28, "r²SCAN": -1.7, "r²SCAN+rVV10": -1.65, "RPBE": -1.02}], "agreement": {"margin": 0.05, "all methods": {"on_each_member's_sign": {"agree": 4, "disagree": 0}, "on_each_pair's_order": {"agree": 5, "disagree": 0, "too_close_to_tell": 1}}, "HISS against HSE06": {"on_each_member's_sign": {"agree": 4, "disagree": 0}, "on_each_pair's_order": {"agree": 6, "disagree": 0}, "mean_difference": -0.24, "mean_absolute_difference_as_percent_of_the_mean_size": 20.2, "mean_absolute_difference_in_changes_between_members_as_percent_of_their_mean_size": 20.0}, "r²SCAN against HSE06": {"on_each_member's_sign": {"agree": 4, "disagree": 0}, "on_each_pair's_order": {"agree": 5, "disagree": 0, "too_close_to_tell": 1}, "mean_difference": 0.0525, "mean_absolute_difference_as_percent_of_the_mean_size": 3.0, "mean_absolute_difference_in_changes_between_members_as_percent_of_their_mean_size": 3.3}, "r²SCAN+rVV10 against HSE06": {"on_each_member's_sign": {"agree": 3, "disagree": 0}, "on_each_pair's_order": {"agree": 2, "disagree": 0, "too_close_to_tell": 1}, "mean_difference": 0.0867, "mean_absolute_difference_as_percent_of_the_mean_size": 4.3, "mean_absolute_difference_in_changes_between_members_as_percent_of_their_mean_size": 9.5}, "RPBE against HSE06": {"on_each_member's_sign": {"agree": 3, "disagree": 0}, "on_each_pair's_order": {"agree": 2, "disagree": 0, "too_close_to_tell": 1}, "mean_difference": 0.753, "mean_absolute_difference_as_percent_of_the_mean_size": 37.2, "mean_absolute_difference_in_changes_between_members_as_percent_of_their_mean_size": 15.5}}}, {"quantity": "the top's height over the separated reactants, with the site neutral, any molecule in the gas and any carrier at the band edge of Si₀.₅Ge₀.₅, in eV", "methods_and_checks": ["Plane-wave PAW DFT, with waves that fade out about a cutoff of 510 eV and end at 561, the one k-point (¼, ¼, ¼) and 0.01 eV of Gaussian smearing. A learned potential proposed each route, and r²SCAN and HSE06 each relaxed its ends and its elastic band, unless a member's note says otherwise. The other hybrids are single points on HSE06's path, and the other functionals on r²SCAN's. Each member has its own lowest route, so the partner atoms can differ, as well as what the series changes. A route has a start and an end. Each is this route's own local minimum, with the reactants or the products side by side, and their lowest form can lie well under it. A site alone was relaxed once from the clean stack's structure, with no search for lower forms. Against 10 measured activation energies of H₂'s reaction with dangling bonds and of the H's loss, with zero-point terms, HSE06 was 0.35 eV off on average (16% of their size). That missed our marks, but beat predicting no change between like cases. The others' mean misses were: HISS 0.36 eV (17%), r²SCAN 0.39 eV (18%). At the Si and Ge of a channel, its barriers counted from H₂ in the gas were on average 0.33 eV too low (21%), and its energies to free an H atom 0.48 eV too high (18%). Some of the measured barriers count from H₂ dissolved in the oxide, which could move that first error by 0.1 eV (6%) either way. Those are all in Si, SiGe, SiC or SiO₂, and no other material's, passivant's or step's energy was checked. On SiO₂ on strained Si₀.₅Ge₀.₅(001): The disorder of so small a cell leaves a built-in field of about 0.5 V/nm in the film, in HSE06, which shifts its levels with depth."], "members": [{"member": "HF", "note": "The step is Si–Si + HF → Si–F + H–Si. In r²SCAN another route's start, with the reactants placed otherwise, lies 0.23 eV under this one's, so the barrier from there is that much higher.", "HSE06": 1.48, "HISS": 1.45, "r²SCAN": 1.17, "r²SCAN+rVV10": 1.02, "RPBE": 1.88}, {"member": "H₂", "note": "The step is Si–Si + H₂ → Si–H + H–Si. In r²SCAN another route's start, with the reactants placed otherwise, lies 0.32 eV under this one's, so the barrier from there is that much higher.", "HSE06": 2.35, "HISS": 2.37, "r²SCAN": 2.23, "r²SCAN+rVV10": 2.15, "RPBE": 2.74}, {"member": "an H atom", "note": "The step is Si–Si + a free H atom → Si• + H–Si, or a bridge of H. In r²SCAN the start lies under 0.03 eV below the top, and so is hardly a minimum.", "HSE06": 0.07, "HISS": 0.07, "LC-ωPBE": 0.07, "r²SCAN": -0.09, "r²SCAN+rVV10": -0.15, "RPBE": 0.15}], "agreement": {"margin": 0.05, "all methods": {"on_each_member's_sign": {"agree": 2, "disagree": 1}, "on_each_pair's_order": {"agree": 3, "disagree": 0}}, "HISS against HSE06": {"on_each_member's_sign": {"agree": 3, "disagree": 0}, "on_each_pair's_order": {"agree": 3, "disagree": 0}, "mean_difference": -0.00333, "mean_absolute_difference_as_percent_of_the_mean_size": 1.3, "mean_absolute_difference_in_changes_between_members_as_percent_of_their_mean_size": 2.2}, "r²SCAN against HSE06": {"on_each_member's_sign": {"agree": 2, "disagree": 1}, "on_each_pair's_order": {"agree": 3, "disagree": 0}, "mean_difference": -0.197, "mean_absolute_difference_as_percent_of_the_mean_size": 15.1, "mean_absolute_difference_in_changes_between_members_as_percent_of_their_mean_size": 8.3}, "r²SCAN+rVV10 against HSE06": {"on_each_member's_sign": {"agree": 2, "disagree": 1}, "on_each_pair's_order": {"agree": 3, "disagree": 0}, "mean_difference": -0.293, "mean_absolute_difference_as_percent_of_the_mean_size": 22.6, "mean_absolute_difference_in_changes_between_members_as_percent_of_their_mean_size": 11.4}, "RPBE against HSE06": {"on_each_member's_sign": {"agree": 3, "disagree": 0}, "on_each_pair's_order": {"agree": 3, "disagree": 0}, "mean_difference": 0.29, "mean_absolute_difference_as_percent_of_the_mean_size": 22.3, "mean_absolute_difference_in_changes_between_members_as_percent_of_their_mean_size": 14.0}}}]}